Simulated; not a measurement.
{"material": "TaPd₃ on Ge(110)", "family": "metallic compounds on silicon and germanium", "design": {"semiconductor": "Ge", "face": "(110)", "contact": "TaPd3"}, "name": "TaPd₃ on Ge(110)", "semiconductor": "Ge", "semiconductor_face": "(110)", "contact": "TaPd3", "contact_structure": "relaxed from COD 1523443", "contact_space_group": "I4/mmm", "spin": "none, so any magnetic order is left out", "terminating_element": null, "segregated_element": null, "method": "Periodic cells of alternating semiconductor and contact, each with two interfaces and its own orientation of the contact, which takes the strain. The learned potential PET-MAD chose each cell's endings and arrangement. Our DFT code then relaxed all but the semiconductor's middle in r²SCAN (PAW, 480 eV). A barrier joins r²SCAN's Fermi level to the bulk's HSE06 band edges through the electrostatic potential in that middle, with spin–orbit coupling in the valence edge. It and the interface energy are means of the cell's two interfaces. The interface energy is against the bulk semiconductor and the strained contact, whose strain energy is the learned potential's, at the chemical potentials given, which are in the middle of any range that is left free, and against the pure element for any added atoms. That with no reservoir has each cell at the potentials that favour it least, of those that the two crystals allow. A relaxation has settled once its forces are under 0.12 eV/Å and the next step promises under 0.03 eV, or once they are under 0.35 eV/Å and two steps have gained under 0.03 eV.", "check_against_measurements": {"summary": "This method failed its comparison with measurements on such contacts. Against published barriers of 12 compound contacts on Si and Ge, half of them sputtered nitrides and most with one reading, it was 0.30 eV off (root mean square). The difference between two contacts was 0.36 eV off, which is worse than the 0.26 eV of predicting none, and had the right sign in only 7 of 18 pairs that differ by 0.2 eV or more. Three of the nitrides, including the worst miss, had an amorphous layer at the interface, which the calculation lacks, but it fails without them too. SiGe and interface energies are unchecked. So these values are this method's, and aren't known to be a real contact's.", "properties": {}}, "known_limit": "In the comparison with measurements, six of the seven contacts on Ge whose electron barriers were calculated under 0.35 eV measure 0.49 to 0.60 eV. So a low calculated electron barrier on Ge, or a high one for holes, is probably not a real contact's.", "notes": ["every interface is clean and at 0 K; the search lets the outer 3 to 4 Å of each crystal mix, which for a reactive metal can take up most or all of the contact, as that may be only 11 Å thick", "the search is short and can miss the lowest arrangement, and the barriers have no image lowering or band bending", "the k-mesh is shifted to leave out the zone's centre, so states at a band's very edge aren't sampled; a negative barrier means that the Fermi level lies in the band, and its size is rough", "VASP supplied the band edges' small steps from the k-mesh to the true extrema, and the spin–orbit shift"], "caution": "Some of these results are doubtful; see the notes after them.", "electron_barrier_eV": 0.51, "hole_barrier_eV": 0.14, "hse06_band_gap_eV": 0.65, "interface_energy_J_per_m2": 0.59, "interface_energy_with_no_reservoir_J_per_m2": 1.02, "values_are": "means over the cells", "cells_without_a_result": 0, "barrier_standard_error_eV": 0.07, "barrier_standard_error_is": "from the 0.14 eV by which such a contact's cells usually scatter", "chemical_potentials_against_the_elements_eV": {"Ge": 0.0, "Ta": -0.98, "Pd": -0.33}, "cells": [{"contact_face": "(110)", "contact_strains_percent": [3.0, 0.2], "area_angstrom2": 45.6, "formula": "Ge49Pd33Ta8", "electron_barrier_eV": 0.52, "hole_barrier_eV": 0.14, "interface_energy_J_per_m2": 0.53, "depth_of_the_deepest_atom_whose_bonding_differs_from_the_bulks_angstrom": 3.4, "k_mesh": [6, 4, 1], "largest_force_eV_per_angstrom": 0.024, "relaxation_settled": true, "thickest_mixed_layer_angstrom": 1.8, "contact_atoms": 41, "contact_atoms_over_3.6_angstrom_from_the_semiconductors": 21, "structure_from_the_learned_potential": {"lattice_angstrom": [[0.0, 5.676, 0.0], [-8.027, 0.0, 0.0], [0.158, -0.359, 37.649]], "species": ["Pd", "Pd", "Ta", "Ta", "Pd", "Pd", "Pd", "Pd", "Ge", "Ge", "Pd", "Pd", "Ge", "Ge", "Pd", "Pd", "Ge", "Ge", "Ge", "Ge", "Ge", "Ge", "Ge", "Ge", "Ge", "Ge", "Ge", "Ge", "Ge", "Ge", "Ge", "Ge", "Ge", "Ge", "Ge", "Ge", "Ge", "Ge", "Ge", "Ge", "Ge", "Ge", "Ge", "Ge", "Ge", "Ge", "Ge", "Ge", "Ge", "Ge", "Ge", "Ge", "Ge", "Ge", "Ge", "Ge", "Ge", "Ge", "Ge", "Pd", "Ge", "Ge", "Pd", "Pd", "Pd", "Pd", "Pd", "Ta", "Ta", "Pd", "Pd", "Pd", "Pd", "Pd", "Pd", "Pd", "Ta", "Ta", "Pd", "Pd", "Pd", "Pd", "Pd", "Pd", "Ta", "Ta", "Pd", "Pd", "Pd", "Pd"], "cartesian_positions_angstrom": [[-4.01, 4.511, -16.057], [0.003, 1.663, -16.013], [0.004, 4.541, -15.978], [-4.009, 1.698, -15.954], [-2.011, 0.202, -14.593], [-6.008, 0.202, -14.596], [-1.914, 3.048, -14.573], [-6.104, 3.048, -14.574], [-4.01, 4.353, -13.624], [0.006, 1.24, -13.463], [-4.009, 1.786, -13.159], [0.002, 4.426, -12.724], [-1.912, 2.842, -12.045], [-6.11, 2.838, -12.046], [-5.486, 5.261, -11.891], [-2.54, 5.264, -11.892], [0.003, 5.496, -10.323], [-1.904, 1.43, -9.997], [-6.115, 1.432, -9.997], [-4.011, 0.069, -9.942], [0.0, 4.322, -8.106], [-4.012, 4.241, -8.018], [-1.973, 2.87, -8.002], [-6.052, 2.87, -8.002], [-6.02, 1.419, -6.02], [-2.007, 1.419, -6.02], [-4.013, 0.0, -6.02], [0.0, 0.0, -6.02], [-4.013, 4.257, -4.013], [0.0, 4.257, -4.013], [-2.007, 2.838, -4.013], [-6.02, 2.838, -4.013], [-2.007, 1.419, -2.007], [-6.02, 1.419, -2.007], [0.0, 0.0, -2.007], [-4.013, 0.0, -2.007], [0.0, 4.257, 0.0], [-4.013, 4.257, 0.0], [-6.02, 2.838, 0.0], [-2.007, 2.838, 0.0], [-6.02, 1.419, 2.007], [-2.007, 1.419, 2.007], [-4.013, 0.0, 2.007], [0.0, 0.0, 2.007], [-4.013, 4.257, 4.013], [0.0, 4.257, 4.013], [-2.007, 2.838, 4.013], [-6.02, 2.838, 4.013], [-2.007, 1.419, 6.02], [-6.02, 1.419, 6.02], [0.0, 0.0, 6.02], [-4.013, 0.0, 6.02], [-5.711, 2.651, 8.068], [-2.167, 2.696, 8.066], [-3.953, 4.368, 8.209], [-0.593, -0.125, 8.584], [0.098, 3.135, 8.889], [-5.186, 1.377, 10.167], [-2.569, 1.319, 10.13], [0.2, 1.244, 10.616], [-3.88, 4.286, 10.798], [0.184, 4.288, 11.114], [-1.89, -0.114, 12.048], [-5.809, -0.103, 12.059], [-5.859, 2.795, 12.079], [-1.82, 2.771, 12.045], [-3.845, 1.358, 13.454], [0.16, 1.338, 13.479], [-3.844, 4.143, 13.542], [0.158, 4.171, 13.575], [-1.85, -0.082, 14.83], [-5.852, -0.082, 14.829], [-1.835, 2.739, 14.835], [-5.87, 2.737, 14.844], [0.162, 1.32, 16.2], [-3.851, 4.162, 16.212], [-3.852, 1.334, 16.144], [0.163, 4.176, 16.24], [-1.85, -0.09, 17.571], [-5.863, 2.744, 17.576], [-1.842, 2.743, 17.574], [-5.854, -0.091, 17.571], [0.162, 4.169, 18.964], [-3.852, 1.335, 18.945], [-3.852, 4.157, 18.917], [0.161, 1.319, 18.937], [-1.833, 2.744, 20.314], [-5.848, -0.085, 20.303], [-1.857, -0.086, 20.305], [-5.872, 2.744, 20.316]]}, "structure_relaxed_in_r2scan": {"lattice_angstrom": [[0.0, 5.676, 0.0], [-8.027, 0.0, 0.0], [0.146, -0.363, 37.596]], "species": ["Pd", "Pd", "Ta", "Ta", "Pd", "Pd", "Pd", "Pd", "Ge", "Ge", "Pd", "Pd", "Ge", "Ge", "Pd", "Pd", "Ge", "Ge", "Ge", "Ge", "Ge", "Ge", "Ge", "Ge", "Ge", "Ge", "Ge", "Ge", "Ge", "Ge", "Ge", "Ge", "Ge", "Ge", "Ge", "Ge", "Ge", "Ge", "Ge", "Ge", "Ge", "Ge", "Ge", "Ge", "Ge", "Ge", "Ge", "Ge", "Ge", "Ge", "Ge", "Ge", "Ge", "Ge", "Ge", "Ge", "Ge", "Ge", "Ge", "Pd", "Ge", "Ge", "Pd", "Pd", "Pd", "Pd", "Pd", "Ta", "Ta", "Pd", "Pd", "Pd", "Pd", "Pd", "Pd", "Pd", "Ta", "Ta", "Pd", "Pd", "Pd", "Pd", "Pd", "Pd", "Ta", "Ta", "Pd", "Pd", "Pd", "Pd"], "cartesian_positions_angstrom": [[-4.005, 4.54, -16.07], [0.008, 1.666, -16.02], [0.009, 4.524, -15.955], [-4.004, 1.674, -15.918], [-1.983, 0.222, -14.583], [-6.027, 0.226, -14.582], [-1.919, 3.065, -14.548], [-6.088, 3.068, -14.548], [-4.003, 4.389, -13.65], [0.008, 1.322, -13.465], [-4.005, 1.769, -13.149], [0.007, 4.452, -12.695], [-1.883, 2.844, -12.033], [-6.132, 2.843, -12.034], [-5.454, 5.25, -11.897], [-2.556, 5.253, -11.894], [0.002, 5.477, -10.312], [-1.889, 1.418, -9.998], [-6.13, 1.414, -10.001], [-4.009, 0.089, -9.936], [0.002, 4.323, -8.098], [-4.012, 4.244, -8.026], [-1.97, 2.862, -8.005], [-6.055, 2.86, -8.007], [-6.02, 1.419, -6.02], [-2.007, 1.419, -6.02], [-4.013, 0.0, -6.02], [0.0, 0.0, -6.02], [-4.013, 4.257, -4.013], [0.0, 4.257, -4.013], [-2.007, 2.838, -4.013], [-6.02, 2.838, -4.013], [-2.007, 1.419, -2.007], [-6.02, 1.419, -2.007], [0.0, 0.0, -2.007], [-4.013, 0.0, -2.007], [0.0, 4.257, 0.0], [-4.013, 4.257, 0.0], [-6.02, 2.838, 0.0], [-2.007, 2.838, 0.0], [-6.02, 1.419, 2.007], [-2.007, 1.419, 2.007], [-4.013, 0.0, 2.007], [0.0, 0.0, 2.007], [-4.013, 4.257, 4.013], [0.0, 4.257, 4.013], [-2.007, 2.838, 4.013], [-6.02, 2.838, 4.013], [-2.007, 1.419, 6.02], [-6.02, 1.419, 6.02], [0.0, 0.0, 6.02], [-4.013, 0.0, 6.02], [-5.762, 2.625, 8.1], [-2.191, 2.648, 8.098], [-3.997, 4.324, 8.191], [-0.392, 0.044, 8.61], [0.036, 3.276, 8.85], [-5.181, 1.374, 10.201], [-2.65, 1.325, 10.202], [0.2, 1.346, 10.694], [-3.898, 4.327, 10.791], [0.166, 4.216, 11.165], [-1.836, -0.123, 12.047], [-5.886, -0.113, 12.064], [-5.854, 2.797, 12.104], [-1.845, 2.765, 12.071], [-3.858, 1.325, 13.444], [0.154, 1.336, 13.461], [-3.847, 4.155, 13.532], [0.142, 4.162, 13.631], [-1.868, -0.081, 14.819], [-5.852, -0.087, 14.819], [-1.862, 2.725, 14.837], [-5.859, 2.728, 14.839], [0.157, 1.321, 16.177], [-3.857, 4.154, 16.184], [-3.861, 1.316, 16.148], [0.153, 4.146, 16.257], [-1.85, -0.102, 17.546], [-5.865, 2.734, 17.558], [-1.851, 2.735, 17.557], [-5.866, -0.103, 17.547], [0.155, 4.15, 18.965], [-3.858, 1.32, 18.926], [-3.859, 4.15, 18.88], [0.156, 1.313, 18.895], [-1.846, 2.73, 20.291], [-5.863, -0.086, 20.27], [-1.855, -0.087, 20.268], [-5.87, 2.729, 20.294]]}}, {"contact_face": "(001)", "contact_strains_percent": [3.0, -2.8], "area_angstrom2": 91.1, "formula": "Ge103Pd70Ta18", "electron_barrier_eV": 0.51, "hole_barrier_eV": 0.15, "interface_energy_J_per_m2": 0.44, "rough_electron_barriers_at_the_semiconductors_upper_and_lower_faces_from_the_field_in_its_middle_eV": [0.57, 0.44], "k_mesh": [6, 2, 1], "largest_force_eV_per_angstrom": 0.048, "relaxation_settled": true, "thickest_mixed_layer_angstrom": 2.1, "contact_atoms": 88, "contact_atoms_over_3.6_angstrom_from_the_semiconductors": 51, "structure_from_the_learned_potential": {"lattice_angstrom": [[0.0, 5.676, 0.0], [-16.053, 0.0, 0.0], [-4.35, 0.373, 40.133]], "species": ["Ta", "Ta", "Ta", "Ta", "Ta", "Ta", "Pd", "Pd", "Pd", "Pd", "Pd", "Pd", "Pd", "Pd", "Pd", "Pd", "Pd", "Pd", "Pd", "Pd", "Pd", "Pd", "Pd", "Pd", "Ge", "Ge", "Ge", "Ge", "Ge", "Ge", "Ge", "Ge", "Pd", "Pd", "Ge", "Ge", "Ge", "Ge", "Ge", "Ge", "Ge", "Ge", "Ge", "Ge", "Ge", "Ge", "Ge", "Ge", "Ge", "Ge", "Ge", "Ge", "Ge", "Ge", "Ge", "Ge", "Ge", "Ge", "Ge", "Ge", "Ge", "Ge", "Ge", "Ge", "Ge", "Ge", "Ge", "Ge", "Ge", "Ge", "Ge", "Ge", "Ge", "Ge", "Ge", "Ge", "Ge", "Ge", "Ge", "Ge", "Ge", "Ge", "Ge", "Ge", "Ge", "Ge", "Ge", "Ge", "Ge", "Ge", "Ge", "Ge", "Ge", "Ge", "Ge", "Ge", "Ge", "Ge", "Ge", "Ge", "Ge", "Ge", "Ge", "Ge", "Ge", "Ge", "Ge", "Ge", "Ge", "Ge", "Ge", "Ge", "Ge", "Ge", "Ge", "Ge", "Ge", "Ge", "Ge", "Ge", "Ge", "Ge", "Ge", "Ge", "Pd", "Pd", "Pd", "Ge", "Ge", "Ge", "Ge", "Pd", "Ge", "Pd", "Pd", "Pd", "Pd", "Pd", "Pd", "Pd", "Pd", "Pd", "Pd", "Pd", "Pd", "Pd", "Pd", "Pd", "Pd", "Ta", "Ta", "Ta", "Ta", "Ta", "Ta", "Pd", "Pd", "Pd", "Pd", "Pd", "Pd", "Pd", "Pd", "Pd", "Pd", "Pd", "Pd", "Pd", "Pd", "Pd", "Pd", "Pd", "Pd", "Ta", "Ta", "Ta", "Ta", "Ta", "Ta", "Pd", "Pd", "Pd", "Pd", "Pd", "Pd", "Pd", "Pd", "Pd", "Pd", "Pd", "Pd"], "cartesian_positions_angstrom": [[-11.902, 4.9, -16.159], [-1.205, 4.914, -16.145], [-6.539, 4.909, -16.13], [-9.212, 2.002, -16.12], [-3.876, 2.023, -16.14], [-14.574, 1.99, -16.103], [-1.199, 2.025, -16.098], [-3.877, 4.883, -16.097], [-6.555, 2.054, -16.054], [-11.907, 1.949, -16.048], [-9.2, 4.9, -16.038], [-14.576, 4.899, -16.024], [-10.558, 3.409, -14.234], [-2.551, 3.46, -14.18], [-13.218, 3.426, -14.16], [-5.203, 0.618, -14.139], [-2.546, 0.658, -14.131], [-15.934, 3.459, -14.166], [-5.195, 3.476, -14.131], [-7.849, 3.499, -14.073], [-7.868, 0.639, -14.023], [-15.934, 0.656, -14.044], [-10.56, 0.555, -14.039], [-13.234, 0.541, -13.977], [-3.862, 4.864, -12.544], [-6.387, 2.079, -12.5], [-1.364, 2.168, -12.427], [-9.033, 4.858, -12.327], [-14.785, 4.813, -12.366], [-14.468, 2.155, -12.309], [-9.305, 2.178, -12.314], [-11.765, 4.644, -12.165], [-11.855, 2.108, -11.968], [-1.309, 4.765, -11.931], [-4.012, 5.652, -10.178], [-6.091, 1.353, -10.135], [-1.933, 1.348, -10.116], [-8.127, 5.614, -10.056], [-12.015, 0.095, -10.005], [-14.084, 1.439, -9.974], [-10.014, 1.544, -9.97], [-16.002, 5.535, -9.976], [-6.022, 2.807, -8.098], [-4.01, 4.257, -8.1], [-2.015, 2.798, -8.075], [-12.035, 4.293, -8.024], [-8.011, 4.254, -8.021], [-14.035, 2.872, -7.994], [-10.028, 2.909, -7.97], [-0.014, 4.197, -7.965], [-14.047, 1.419, -6.02], [-10.033, 1.419, -6.02], [-6.02, 1.419, -6.02], [-2.007, 1.419, -6.02], [-12.04, 0.0, -6.02], [-8.027, 0.0, -6.02], [-4.013, 0.0, -6.02], [0.0, 0.0, -6.02], [-12.04, 4.257, -4.013], [-8.027, 4.257, -4.013], [-4.013, 4.257, -4.013], [0.0, 4.257, -4.013], [-10.033, 2.838, -4.013], [-6.02, 2.838, -4.013], [-2.007, 2.838, -4.013], [-14.047, 2.838, -4.013], [-10.033, 1.419, -2.007], [-6.02, 1.419, -2.007], [-2.007, 1.419, -2.007], [-14.047, 1.419, -2.007], [-8.027, 0.0, -2.007], [-4.013, 0.0, -2.007], [0.0, 0.0, -2.007], [-12.04, 0.0, -2.007], [-8.027, 4.257, 0.0], [-4.013, 4.257, 0.0], [0.0, 4.257, 0.0], [-12.04, 4.257, 0.0], [-6.02, 2.838, 0.0], [-2.007, 2.838, 0.0], [-14.047, 2.838, 0.0], [-10.033, 2.838, 0.0], [-6.02, 1.419, 2.007], [-2.007, 1.419, 2.007], [-14.047, 1.419, 2.007], [-10.033, 1.419, 2.007], [-4.013, 0.0, 2.007], [0.0, 0.0, 2.007], [-12.04, 0.0, 2.007], [-8.027, 0.0, 2.007], [-4.013, 4.257, 4.013], [0.0, 4.257, 4.013], [-12.04, 4.257, 4.013], [-8.027, 4.257, 4.013], [-2.007, 2.838, 4.013], [-14.047, 2.838, 4.013], [-10.033, 2.838, 4.013], [-6.02, 2.838, 4.013], [-2.007, 1.419, 6.02], [-14.047, 1.419, 6.02], [-10.033, 1.419, 6.02], [-6.02, 1.419, 6.02], [0.0, 0.0, 6.02], [-12.04, 0.0, 6.02], [-8.027, 0.0, 6.02], [-4.013, 0.0, 6.02], [-14.077, 2.86, 7.985], [-1.962, 2.856, 7.992], [-12.064, 4.242, 8.021], [-6.028, 2.846, 8.05], [-16.042, 4.322, 8.061], [-10.073, 2.816, 8.072], [-3.996, 4.208, 7.987], [-8.056, 4.275, 8.105], [-13.985, 1.437, 9.99], [-1.965, 1.486, 10.019], [-3.944, -0.006, 9.943], [-12.103, 5.52, 10.102], [-5.972, 1.467, 10.114], [-8.044, 0.097, 10.122], [-10.161, 1.401, 10.12], [-16.047, 5.654, 10.166], [-0.488, 3.799, 11.876], [-13.295, 2.946, 11.833], [-5.467, 5.006, 11.865], [-2.752, 2.664, 11.975], [-13.806, 5.357, 11.98], [-10.782, 2.389, 12.358], [-5.452, 2.476, 12.371], [-2.929, 5.245, 12.443], [-8.139, 5.128, 12.498], [-14.852, 3.484, 13.823], [-14.939, 0.871, 13.936], [-12.38, 1.131, 13.99], [-1.392, 0.975, 14.024], [-9.536, 3.764, 14.006], [-6.858, 0.977, 14.036], [-9.599, 0.922, 14.031], [-4.152, 1.032, 14.057], [-12.21, 3.961, 14.056], [-1.462, 3.89, 14.199], [-6.842, 3.755, 14.078], [-4.164, 3.835, 14.192], [-13.681, 5.312, 15.888], [-0.123, 2.372, 15.996], [-10.897, 2.418, 15.942], [-8.231, 5.204, 15.962], [-2.869, 5.3, 16.049], [-5.537, 2.37, 16.042], [-10.922, 5.286, 16.001], [-2.836, 2.379, 16.081], [-8.209, 2.351, 16.028], [-5.559, 5.276, 16.071], [-0.222, 5.222, 16.134], [-13.534, 2.475, 16.085], [-9.566, 0.984, 17.999], [-6.889, 3.818, 18.014], [-14.897, 0.997, 18.062], [-12.241, 3.866, 17.985], [-4.205, 0.988, 18.065], [-1.524, 3.813, 18.047], [-9.57, 3.824, 17.989], [-6.894, 0.973, 18.036], [-14.901, 3.836, 18.042], [-12.234, 1.006, 18.0], [-4.203, 3.825, 18.029], [-1.517, 0.992, 18.065], [-10.902, 5.25, 20.014], [-8.232, 2.412, 20.011], [-0.191, 5.226, 20.051], [-13.554, 2.428, 20.031], [-5.549, 5.231, 20.031], [-2.869, 2.416, 20.047], [-13.566, 5.251, 20.037], [-10.897, 2.428, 20.012], [-2.87, 5.231, 20.049], [-0.182, 2.413, 20.059], [-8.232, 5.235, 20.016], [-5.545, 2.422, 20.035], [-12.23, 0.998, 22.03], [-9.566, 3.831, 22.028], [-1.535, 0.975, 22.031], [-14.904, 3.819, 22.07], [-6.89, 0.992, 22.008], [-4.202, 3.83, 22.059], [-12.235, 3.836, 22.049], [-9.566, 1.001, 22.018], [-1.531, 3.814, 22.074], [-14.899, 0.984, 22.034], [-6.887, 3.83, 22.03], [-4.206, 0.985, 22.032]]}, "structure_relaxed_in_r2scan": {"lattice_angstrom": [[0.0, 5.676, 0.0], [-16.053, 0.0, 0.0], [-4.361, 0.395, 40.083]], "species": ["Ta", "Ta", "Ta", "Ta", "Ta", "Ta", "Pd", "Pd", "Pd", "Pd", "Pd", "Pd", "Pd", "Pd", "Pd", "Pd", "Pd", "Pd", "Pd", "Pd", "Pd", "Pd", "Pd", "Pd", "Ge", "Ge", "Ge", "Ge", "Ge", "Ge", "Ge", "Ge", "Pd", "Pd", "Ge", "Ge", "Ge", "Ge", "Ge", "Ge", "Ge", "Ge", "Ge", "Ge", "Ge", "Ge", "Ge", "Ge", "Ge", "Ge", "Ge", "Ge", "Ge", "Ge", "Ge", "Ge", "Ge", "Ge", "Ge", "Ge", "Ge", "Ge", "Ge", "Ge", "Ge", "Ge", "Ge", "Ge", "Ge", "Ge", "Ge", "Ge", "Ge", "Ge", "Ge", "Ge", "Ge", "Ge", "Ge", "Ge", "Ge", "Ge", "Ge", "Ge", "Ge", "Ge", "Ge", "Ge", "Ge", "Ge", "Ge", "Ge", "Ge", "Ge", "Ge", "Ge", "Ge", "Ge", "Ge", "Ge", "Ge", "Ge", "Ge", "Ge", "Ge", "Ge", "Ge", "Ge", "Ge", "Ge", "Ge", "Ge", "Ge", "Ge", "Ge", "Ge", "Ge", "Ge", "Ge", "Ge", "Ge", "Ge", "Ge", "Ge", "Pd", "Pd", "Pd", "Ge", "Ge", "Ge", "Ge", "Pd", "Ge", "Pd", "Pd", "Pd", "Pd", "Pd", "Pd", "Pd", "Pd", "Pd", "Pd", "Pd", "Pd", "Pd", "Pd", "Pd", "Pd", "Ta", "Ta", "Ta", "Ta", "Ta", "Ta", "Pd", "Pd", "Pd", "Pd", "Pd", "Pd", "Pd", "Pd", "Pd", "Pd", "Pd", "Pd", "Pd", "Pd", "Pd", "Pd", "Pd", "Pd", "Ta", "Ta", "Ta", "Ta", "Ta", "Ta", "Pd", "Pd", "Pd", "Pd", "Pd", "Pd", "Pd", "Pd", "Pd", "Pd", "Pd", "Pd"], "cartesian_positions_angstrom": [[-11.891, 4.854, -16.143], [-1.177, 4.881, -16.127], [-6.536, 4.888, -16.11], [-9.214, 1.995, -16.113], [-3.861, 2.024, -16.13], [-14.56, 1.993, -16.098], [-1.191, 2.001, -16.061], [-3.858, 4.883, -16.052], [-6.555, 2.041, -16.013], [-11.902, 1.876, -16.006], [-9.177, 4.902, -16.019], [-14.557, 4.911, -16.014], [-10.544, 3.405, -14.25], [-2.542, 3.454, -14.141], [-13.207, 3.409, -14.187], [-5.183, 0.619, -14.105], [-2.529, 0.638, -14.094], [-15.922, 3.467, -14.168], [-5.183, 3.484, -14.094], [-7.843, 3.503, -14.032], [-7.854, 0.642, -13.986], [-15.915, 0.648, -14.029], [-10.525, 0.517, -14.003], [-13.24, 0.501, -13.904], [-3.862, 4.87, -12.521], [-6.348, 2.079, -12.493], [-1.335, 2.132, -12.416], [-9.042, 4.827, -12.258], [-14.765, 4.771, -12.267], [-14.463, 2.18, -12.267], [-9.297, 2.173, -12.282], [-11.786, 4.708, -12.185], [-11.815, 2.183, -11.996], [-1.275, 4.705, -11.9], [-4.007, 5.677, -10.148], [-6.099, 1.373, -10.118], [-1.947, 1.407, -10.072], [-8.117, 5.61, -10.048], [-12.035, 0.078, -9.962], [-14.109, 1.405, -9.948], [-10.028, 1.506, -9.944], [-16.041, 5.567, -9.946], [-6.027, 2.818, -8.085], [-4.022, 4.267, -8.09], [-2.03, 2.826, -8.044], [-12.05, 4.274, -8.003], [-8.02, 4.253, -8.019], [-14.048, 2.861, -7.995], [-10.035, 2.905, -7.971], [-0.019, 4.2, -7.962], [-14.047, 1.419, -6.02], [-10.033, 1.419, -6.02], [-6.02, 1.419, -6.02], [-2.007, 1.419, -6.02], [-12.04, 0.0, -6.02], [-8.027, 0.0, -6.02], [-4.013, 0.0, -6.02], [0.0, 0.0, -6.02], [-12.04, 4.257, -4.013], [-8.027, 4.257, -4.013], [-4.013, 4.257, -4.013], [0.0, 4.257, -4.013], [-10.033, 2.838, -4.013], [-6.02, 2.838, -4.013], [-2.007, 2.838, -4.013], [-14.047, 2.838, -4.013], [-10.033, 1.419, -2.007], [-6.02, 1.419, -2.007], [-2.007, 1.419, -2.007], [-14.047, 1.419, -2.007], [-8.027, 0.0, -2.007], [-4.013, 0.0, -2.007], [0.0, 0.0, -2.007], [-12.04, 0.0, -2.007], [-8.027, 4.257, 0.0], [-4.013, 4.257, 0.0], [0.0, 4.257, 0.0], [-12.04, 4.257, 0.0], [-6.02, 2.838, 0.0], [-2.007, 2.838, 0.0], [-14.047, 2.838, 0.0], [-10.033, 2.838, 0.0], [-6.02, 1.419, 2.007], [-2.007, 1.419, 2.007], [-14.047, 1.419, 2.007], [-10.033, 1.419, 2.007], [-4.013, 0.0, 2.007], [0.0, 0.0, 2.007], [-12.04, 0.0, 2.007], [-8.027, 0.0, 2.007], [-4.013, 4.257, 4.013], [0.0, 4.257, 4.013], [-12.04, 4.257, 4.013], [-8.027, 4.257, 4.013], [-2.007, 2.838, 4.013], [-14.047, 2.838, 4.013], [-10.033, 2.838, 4.013], [-6.02, 2.838, 4.013], [-2.007, 1.419, 6.02], [-14.047, 1.419, 6.02], [-10.033, 1.419, 6.02], [-6.02, 1.419, 6.02], [0.0, 0.0, 6.02], [-12.04, 0.0, 6.02], [-8.027, 0.0, 6.02], [-4.013, 0.0, 6.02], [-14.095, 2.859, 7.964], [-1.948, 2.872, 7.975], [-12.072, 4.232, 8.009], [-6.023, 2.856, 8.052], [-16.035, 4.338, 8.054], [-10.088, 2.803, 8.087], [-3.988, 4.221, 8.017], [-8.063, 4.259, 8.099], [-13.975, 1.499, 10.008], [-1.878, 1.525, 9.998], [-3.892, 0.072, 9.928], [-12.154, 5.512, 10.086], [-5.976, 1.464, 10.115], [-8.064, 0.087, 10.098], [-10.184, 1.373, 10.129], [-16.057, 5.604, 10.203], [-0.479, 3.606, 11.758], [-13.158, 3.163, 11.693], [-5.399, 4.994, 11.817], [-2.802, 2.583, 11.975], [-13.923, 5.469, 11.974], [-10.764, 2.418, 12.347], [-5.519, 2.457, 12.401], [-2.857, 5.238, 12.424], [-8.148, 5.152, 12.483], [-14.816, 3.432, 13.736], [-14.954, 0.869, 13.946], [-12.359, 1.107, 13.989], [-1.411, 0.998, 14.059], [-9.538, 3.792, 13.978], [-6.86, 0.98, 14.02], [-9.587, 0.95, 14.0], [-4.152, 1.018, 14.028], [-12.202, 3.924, 14.047], [-1.446, 3.901, 14.131], [-6.852, 3.782, 14.057], [-4.17, 3.83, 14.146], [-13.708, 5.284, 15.861], [-0.1, 2.415, 15.955], [-10.876, 2.41, 15.938], [-8.235, 5.226, 15.953], [-2.882, 5.297, 16.019], [-5.532, 2.372, 16.018], [-10.929, 5.286, 15.964], [-2.832, 2.408, 16.04], [-8.215, 2.376, 16.022], [-5.551, 5.257, 16.06], [-0.257, 5.229, 16.112], [-13.525, 2.459, 16.061], [-9.566, 0.993, 17.981], [-6.891, 3.823, 17.988], [-14.901, 1.002, 18.025], [-12.242, 3.871, 17.94], [-4.206, 0.997, 18.029], [-1.524, 3.813, 18.014], [-9.572, 3.833, 17.966], [-6.894, 0.983, 18.006], [-14.9, 3.84, 18.003], [-12.234, 0.998, 17.967], [-4.205, 3.831, 18.005], [-1.52, 1.004, 18.02], [-10.904, 5.254, 19.997], [-8.235, 2.425, 19.997], [-0.19, 5.228, 20.017], [-13.55, 2.435, 19.998], [-5.551, 5.24, 20.008], [-2.868, 2.418, 20.02], [-13.564, 5.253, 20.009], [-10.896, 2.432, 19.983], [-2.873, 5.238, 20.021], [-0.18, 2.411, 20.025], [-8.234, 5.246, 19.996], [-5.549, 2.42, 20.005], [-12.228, 1.01, 22.016], [-9.568, 3.845, 22.026], [-1.532, 0.978, 22.001], [-14.908, 3.814, 22.052], [-6.892, 1.002, 22.001], [-4.202, 3.832, 22.039], [-12.237, 3.842, 22.036], [-9.568, 1.012, 22.015], [-1.528, 3.81, 22.049], [-14.898, 0.984, 22.006], [-6.888, 3.838, 22.022], [-4.209, 0.992, 22.011]]}}, {"contact_face": "(100)", "contact_strains_percent": [0.2, -2.8], "area_angstrom2": 91.1, "formula": "Ge103Pd60Ta16", "electron_barrier_eV": 0.52, "hole_barrier_eV": 0.13, "interface_energy_J_per_m2": 0.64, "rough_electron_barriers_at_the_semiconductors_upper_and_lower_faces_from_the_field_in_its_middle_eV": [0.59, 0.45], "depth_of_the_deepest_atom_whose_bonding_differs_from_the_bulks_angstrom": 4.0, "k_mesh": [4, 2, 1], "largest_force_eV_per_angstrom": 0.072, "relaxation_settled": true, "thickest_mixed_layer_angstrom": 2.1, "contact_atoms": 76, "contact_atoms_over_3.6_angstrom_from_the_semiconductors": 41, "structure_from_the_learned_potential": {"lattice_angstrom": [[8.027, 0.0, 0.0], [0.0, 11.351, 0.0], [-2.609, -3.242, 38.156]], "species": ["Pd", "Pd", "Ta", "Ta", "Pd", "Pd", "Ta", "Pd", "Pd", "Pd", "Pd", "Pd", "Ge", "Ge", "Ge", "Ge", "Ge", "Pd", "Pd", "Pd", "Pd", "Ge", "Pd", "Ge", "Pd", "Ge", "Ge", "Ge", "Ge", "Ge", "Ge", "Ge", "Ge", "Ge", "Ge", "Ge", "Ge", "Ge", "Ge", "Ge", "Ge", "Ge", "Ge", "Ge", "Ge", "Ge", "Ge", "Ge", "Ge", "Ge", "Ge", "Ge", "Ge", "Ge", "Ge", "Ge", "Ge", "Ge", "Ge", "Ge", "Ge", "Ge", "Ge", "Ge", "Ge", "Ge", "Ge", "Ge", "Ge", "Ge", "Ge", "Ge", "Ge", "Ge", "Ge", "Ge", "Ge", "Ge", "Ge", "Ge", "Ge", "Ge", "Ge", "Ge", "Ge", "Ge", "Ge", "Ge", "Ge", "Ge", "Ge", "Ge", "Ge", "Ge", "Ge", "Ge", "Ge", "Ge", "Ge", "Ge", "Ge", "Ge", "Ge", "Ge", "Ge", "Ge", "Ge", "Ge", "Ge", "Ge", "Ge", "Ge", "Ge", "Ge", "Ge", "Ge", "Ge", "Ge", "Ge", "Ge", "Pd", "Pd", "Pd", "Pd", "Pd", "Pd", "Pd", "Pd", "Pd", "Ge", "Ta", "Ta", "Ta", "Pd", "Pd", "Pd", "Pd", "Pd", "Ta", "Pd", "Pd", "Pd", "Pd", "Ta", "Ta", "Ta", "Pd", "Pd", "Pd", "Pd", "Pd", "Pd", "Pd", "Pd", "Pd", "Ta", "Ta", "Ta", "Pd", "Pd", "Pd", "Pd", "Pd", "Pd", "Pd", "Pd", "Pd", "Ta", "Ta", "Ta", "Pd", "Pd", "Pd", "Pd", "Pd", "Pd", "Pd", "Pd", "Pd"], "cartesian_positions_angstrom": [[6.737, 4.292, -14.445], [4.683, 2.48, -14.391], [2.814, 8.079, -14.382], [2.77, 0.597, -14.37], [4.669, 6.205, -14.369], [4.639, 10.001, -14.35], [2.682, 4.386, -14.326], [0.747, 6.27, -14.306], [0.846, 9.953, -14.299], [6.776, 8.178, -14.318], [0.775, 2.46, -14.24], [6.775, 0.541, -14.226], [6.618, 6.108, -12.719], [0.689, 0.43, -12.612], [6.26, 10.092, -12.492], [0.922, 8.171, -12.367], [6.579, 2.626, -12.39], [2.661, 6.27, -12.324], [4.592, 4.251, -12.306], [4.657, 0.763, -12.311], [4.91, 8.012, -12.217], [3.071, 9.979, -12.191], [0.42, 4.378, -12.212], [2.58, 2.614, -12.188], [7.368, 9.05, -10.602], [3.994, 5.547, -10.238], [0.072, 0.128, -10.124], [6.05, 1.472, -10.117], [5.97, 6.979, -10.038], [7.964, 5.459, -10.047], [1.834, 6.991, -9.996], [3.912, 0.012, -10.013], [2.057, 1.587, -9.93], [0.077, 9.934, -8.075], [3.972, 4.309, -8.068], [6.079, 8.502, -8.07], [2.065, 8.499, -8.05], [5.939, 2.831, -8.045], [4.075, 9.905, -8.043], [7.951, 4.21, -7.972], [1.98, 2.923, -7.934], [6.02, 7.095, -6.02], [6.02, 1.419, -6.02], [2.007, 7.095, -6.02], [2.007, 1.419, -6.02], [0.0, 0.0, -6.02], [0.0, 5.676, -6.02], [4.013, 0.0, -6.02], [4.013, 5.676, -6.02], [0.0, 9.932, -4.013], [0.0, 4.257, -4.013], [4.013, 9.932, -4.013], [4.013, 4.257, -4.013], [2.007, 2.838, -4.013], [2.007, 8.514, -4.013], [6.02, 2.838, -4.013], [6.02, 8.514, -4.013], [2.007, 1.419, -2.007], [2.007, 7.095, -2.007], [6.02, 1.419, -2.007], [6.02, 7.095, -2.007], [4.013, 5.676, -2.007], [4.013, 0.0, -2.007], [0.0, 5.676, -2.007], [0.0, 0.0, -2.007], [4.013, 4.257, 0.0], [4.013, 9.932, 0.0], [0.0, 4.257, 0.0], [0.0, 9.932, 0.0], [6.02, 8.514, 0.0], [6.02, 2.838, 0.0], [2.007, 8.514, 0.0], [2.007, 2.838, 0.0], [6.02, 7.095, 2.007], [6.02, 1.419, 2.007], [2.007, 7.095, 2.007], [2.007, 1.419, 2.007], [0.0, 0.0, 2.007], [0.0, 5.676, 2.007], [4.013, 0.0, 2.007], [4.013, 5.676, 2.007], [0.0, 9.932, 4.013], [0.0, 4.257, 4.013], [4.013, 9.932, 4.013], [4.013, 4.257, 4.013], [2.007, 2.838, 4.013], [2.007, 8.514, 4.013], [6.02, 2.838, 4.013], [6.02, 8.514, 4.013], [2.007, 1.419, 6.02], [2.007, 7.095, 6.02], [6.02, 1.419, 6.02], [6.02, 7.095, 6.02], [4.013, 5.676, 6.02], [4.013, 0.0, 6.02], [0.0, 5.676, 6.02], [0.0, 0.0, 6.02], [6.014, 8.56, 7.972], [2.017, 8.575, 7.992], [8.026, 4.19, 7.998], [6.003, 2.815, 8.027], [8.011, 9.966, 8.032], [4.015, 4.264, 8.054], [2.004, 2.768, 8.09], [4.021, 10.005, 8.134], [2.022, 7.082, 9.921], [0.027, 5.661, 9.936], [4.14, 5.843, 9.974], [6.191, 7.286, 10.036], [5.971, 1.392, 10.025], [1.917, 1.283, 10.108], [7.858, 11.158, 10.198], [3.987, 11.278, 10.348], [7.067, 9.091, 11.702], [1.345, 8.21, 11.967], [4.094, 4.492, 11.992], [6.116, 2.651, 12.159], [2.078, 2.652, 12.173], [0.087, 4.998, 12.308], [4.105, 10.742, 12.969], [5.704, 8.906, 13.729], [0.098, 2.848, 13.694], [6.049, 4.943, 13.761], [2.186, 4.959, 13.759], [2.647, 8.872, 13.81], [0.1, 7.039, 13.795], [0.157, 10.332, 13.866], [5.972, 0.889, 13.877], [2.272, 0.904, 13.896], [4.197, 6.838, 14.032], [4.118, 2.871, 14.028], [0.119, 4.927, 15.727], [0.12, 1.019, 15.798], [2.041, 2.974, 15.791], [6.21, 2.968, 15.793], [6.186, 6.83, 15.809], [2.097, 6.833, 15.813], [4.126, 4.881, 15.806], [0.128, 8.712, 15.892], [6.225, 10.534, 15.953], [2.064, 10.533, 15.966], [4.134, 1.022, 15.934], [4.162, 8.734, 16.036], [4.135, 6.794, 17.846], [4.141, 10.545, 17.936], [4.134, 2.982, 17.764], [2.155, 4.885, 17.789], [2.11, 8.641, 17.902], [2.126, 1.122, 17.867], [0.129, 6.728, 17.806], [0.125, 10.572, 17.921], [0.119, 3.016, 17.792], [6.114, 4.888, 17.79], [6.178, 8.644, 17.906], [6.142, 1.115, 17.864], [0.125, 8.65, 19.859], [0.122, 1.13, 19.818], [0.122, 4.874, 19.794], [6.171, 6.757, 19.843], [6.154, 10.557, 19.869], [6.161, 3.006, 19.814], [4.144, 8.636, 19.864], [4.136, 1.124, 19.851], [4.144, 4.881, 19.816], [2.112, 6.749, 19.84], [2.12, 10.554, 19.859], [2.11, 3.02, 19.812], [4.133, 10.536, 21.825], [4.139, 3.011, 21.836], [4.165, 6.762, 21.843], [2.159, 8.649, 21.838], [2.112, 1.117, 21.787], [2.153, 4.879, 21.814], [0.108, 10.561, 21.832], [0.108, 3.001, 21.817], [0.117, 6.771, 21.814], [6.119, 8.662, 21.877], [6.137, 1.109, 21.83], [6.136, 4.876, 21.818]]}, "structure_relaxed_in_r2scan": {"lattice_angstrom": [[8.027, 0.0, 0.0], [0.0, 11.351, 0.0], [-2.606, -3.266, 38.153]], "species": ["Pd", "Pd", "Ta", "Ta", "Pd", "Pd", "Ta", "Pd", "Pd", "Pd", "Pd", "Pd", "Ge", "Ge", "Ge", "Ge", "Ge", "Pd", "Pd", "Pd", "Pd", "Ge", "Pd", "Ge", "Pd", "Ge", "Ge", "Ge", "Ge", "Ge", "Ge", "Ge", "Ge", "Ge", "Ge", "Ge", "Ge", "Ge", "Ge", "Ge", "Ge", "Ge", "Ge", "Ge", "Ge", "Ge", "Ge", "Ge", "Ge", "Ge", "Ge", "Ge", "Ge", "Ge", "Ge", "Ge", "Ge", "Ge", "Ge", "Ge", "Ge", "Ge", "Ge", "Ge", "Ge", "Ge", "Ge", "Ge", "Ge", "Ge", "Ge", "Ge", "Ge", "Ge", "Ge", "Ge", "Ge", "Ge", "Ge", "Ge", "Ge", "Ge", "Ge", "Ge", "Ge", "Ge", "Ge", "Ge", "Ge", "Ge", "Ge", "Ge", "Ge", "Ge", "Ge", "Ge", "Ge", "Ge", "Ge", "Ge", "Ge", "Ge", "Ge", "Ge", "Ge", "Ge", "Ge", "Ge", "Ge", "Ge", "Ge", "Ge", "Ge", "Ge", "Ge", "Ge", "Ge", "Ge", "Ge", "Ge", "Pd", "Pd", "Pd", "Pd", "Pd", "Pd", "Pd", "Pd", "Pd", "Ge", "Ta", "Ta", "Ta", "Pd", "Pd", "Pd", "Pd", "Pd", "Ta", "Pd", "Pd", "Pd", "Pd", "Ta", "Ta", "Ta", "Pd", "Pd", "Pd", "Pd", "Pd", "Pd", "Pd", "Pd", "Pd", "Ta", "Ta", "Ta", "Pd", "Pd", "Pd", "Pd", "Pd", "Pd", "Pd", "Pd", "Pd", "Ta", "Ta", "Ta", "Pd", "Pd", "Pd", "Pd", "Pd", "Pd", "Pd", "Pd", "Pd"], "cartesian_positions_angstrom": [[6.733, 4.292, -14.459], [4.656, 2.491, -14.384], [2.801, 8.101, -14.381], [2.775, 0.606, -14.418], [4.684, 6.216, -14.352], [4.656, 10.007, -14.362], [2.698, 4.396, -14.363], [0.75, 6.296, -14.295], [0.804, 9.95, -14.326], [6.761, 8.174, -14.372], [0.784, 2.461, -14.254], [6.776, 0.558, -14.265], [6.617, 6.089, -12.72], [0.703, 0.403, -12.63], [6.258, 10.147, -12.487], [1.027, 8.165, -12.305], [6.583, 2.657, -12.386], [2.696, 6.222, -12.317], [4.557, 4.198, -12.264], [4.626, 0.823, -12.273], [4.995, 8.01, -12.177], [3.124, 9.976, -12.239], [0.423, 4.365, -12.218], [2.515, 2.648, -12.169], [7.384, 9.048, -10.653], [3.994, 5.557, -10.21], [0.062, 0.102, -10.116], [6.046, 1.462, -10.114], [5.965, 6.994, -9.991], [7.933, 5.462, -10.054], [1.802, 6.987, -9.993], [3.907, 0.001, -10.007], [2.042, 1.553, -9.932], [0.092, 9.931, -8.059], [3.956, 4.302, -8.049], [6.092, 8.512, -8.049], [2.072, 8.492, -8.05], [5.929, 2.828, -8.045], [4.084, 9.903, -8.035], [7.94, 4.212, -7.975], [1.967, 2.909, -7.94], [6.02, 7.095, -6.02], [6.02, 1.419, -6.02], [2.007, 7.095, -6.02], [2.007, 1.419, -6.02], [0.0, 0.0, -6.02], [0.0, 5.676, -6.02], [4.013, 0.0, -6.02], [4.013, 5.676, -6.02], [0.0, 9.932, -4.013], [0.0, 4.257, -4.013], [4.013, 9.932, -4.013], [4.013, 4.257, -4.013], [2.007, 2.838, -4.013], [2.007, 8.514, -4.013], [6.02, 2.838, -4.013], [6.02, 8.514, -4.013], [2.007, 1.419, -2.007], [2.007, 7.095, -2.007], [6.02, 1.419, -2.007], [6.02, 7.095, -2.007], [4.013, 5.676, -2.007], [4.013, 0.0, -2.007], [0.0, 5.676, -2.007], [0.0, 0.0, -2.007], [4.013, 4.257, 0.0], [4.013, 9.932, 0.0], [0.0, 4.257, 0.0], [0.0, 9.932, 0.0], [6.02, 8.514, 0.0], [6.02, 2.838, 0.0], [2.007, 8.514, 0.0], [2.007, 2.838, 0.0], [6.02, 7.095, 2.007], [6.02, 1.419, 2.007], [2.007, 7.095, 2.007], [2.007, 1.419, 2.007], [0.0, 0.0, 2.007], [0.0, 5.676, 2.007], [4.013, 0.0, 2.007], [4.013, 5.676, 2.007], [0.0, 9.932, 4.013], [0.0, 4.257, 4.013], [4.013, 9.932, 4.013], [4.013, 4.257, 4.013], [2.007, 2.838, 4.013], [2.007, 8.514, 4.013], [6.02, 2.838, 4.013], [6.02, 8.514, 4.013], [2.007, 1.419, 6.02], [2.007, 7.095, 6.02], [6.02, 1.419, 6.02], [6.02, 7.095, 6.02], [4.013, 5.676, 6.02], [4.013, 0.0, 6.02], [0.0, 5.676, 6.02], [0.0, 0.0, 6.02], [6.017, 8.557, 7.971], [2.022, 8.579, 7.993], [8.025, 4.203, 8.0], [6.008, 2.825, 8.02], [8.017, 9.968, 8.03], [4.024, 4.275, 8.056], [2.004, 2.784, 8.08], [4.028, 10.015, 8.134], [2.026, 7.086, 9.927], [0.032, 5.655, 9.958], [4.153, 5.855, 9.991], [6.212, 7.301, 10.044], [5.97, 1.434, 10.032], [1.928, 1.309, 10.098], [7.862, 11.185, 10.192], [4.001, 11.298, 10.358], [7.052, 9.119, 11.694], [1.355, 8.252, 11.964], [4.096, 4.52, 12.023], [6.118, 2.684, 12.178], [2.067, 2.666, 12.186], [0.082, 4.967, 12.321], [4.091, 10.749, 12.993], [5.682, 8.873, 13.729], [0.093, 2.845, 13.736], [6.032, 4.938, 13.757], [2.196, 4.941, 13.753], [2.67, 8.827, 13.822], [0.087, 7.065, 13.758], [0.151, 10.287, 13.891], [6.001, 0.895, 13.874], [2.225, 0.906, 13.903], [4.193, 6.806, 14.05], [4.111, 2.812, 14.035], [0.116, 4.932, 15.731], [0.118, 1.001, 15.798], [2.053, 2.97, 15.805], [6.196, 2.96, 15.804], [6.198, 6.816, 15.808], [2.091, 6.82, 15.815], [4.127, 4.862, 15.82], [0.13, 8.671, 15.915], [6.226, 10.517, 15.926], [2.059, 10.513, 15.939], [4.133, 1.004, 15.938], [4.165, 8.71, 16.04], [4.135, 6.781, 17.824], [4.135, 10.534, 17.9], [4.134, 2.967, 17.768], [2.149, 4.872, 17.78], [2.108, 8.636, 17.892], [2.119, 1.107, 17.851], [0.126, 6.712, 17.816], [0.119, 10.556, 17.931], [0.118, 3.008, 17.792], [6.118, 4.871, 17.781], [6.175, 8.64, 17.894], [6.144, 1.099, 17.853], [0.127, 8.634, 19.853], [0.12, 1.119, 19.807], [0.126, 4.856, 19.78], [6.176, 6.738, 19.825], [6.151, 10.552, 19.863], [6.166, 2.989, 19.804], [4.146, 8.622, 19.846], [4.134, 1.12, 19.839], [4.141, 4.866, 19.805], [2.107, 6.738, 19.827], [2.123, 10.548, 19.845], [2.104, 3.002, 19.802], [4.13, 10.538, 21.794], [4.14, 2.995, 21.814], [4.156, 6.744, 21.807], [2.161, 8.642, 21.829], [2.118, 1.104, 21.781], [2.149, 4.866, 21.807], [0.11, 10.55, 21.803], [0.112, 2.991, 21.82], [0.118, 6.752, 21.8], [6.128, 8.642, 21.854], [6.139, 1.105, 21.83], [6.136, 4.858, 21.801]]}}, {"contact_face": "(001)", "contact_strains_percent": [3.0, -2.8], "area_angstrom2": 91.1, "formula": "Ge107Pd69Ta18", "electron_barrier_eV": 0.49, "hole_barrier_eV": 0.16, "interface_energy_J_per_m2": 0.73, "rough_electron_barriers_at_the_semiconductors_upper_and_lower_faces_from_the_field_in_its_middle_eV": [0.36, 0.63], "k_mesh": [4, 2, 1], "largest_force_eV_per_angstrom": 0.112, "relaxation_settled": true, "thickest_mixed_layer_angstrom": 2.4, "contact_atoms": 87, "contact_atoms_over_3.6_angstrom_from_the_semiconductors": 54, "structure_from_the_learned_potential": {"lattice_angstrom": [[8.027, 0.0, 0.0], [0.0, 11.351, 0.0], [1.551, 0.636, 40.696]], "species": ["Ta", "Ta", "Ta", "Ta", "Ta", "Pd", "Ta", "Pd", "Pd", "Pd", "Pd", "Pd", "Pd", "Pd", "Pd", "Pd", "Pd", "Ge", "Ge", "Pd", "Pd", "Pd", "Pd", "Pd", "Ge", "Ge", "Ge", "Ge", "Ge", "Pd", "Pd", "Ge", "Ge", "Pd", "Ge", "Ge", "Ge", "Ge", "Ge", "Ge", "Ge", "Ge", "Ge", "Ge", "Ge", "Ge", "Ge", "Ge", "Ge", "Ge", "Ge", "Ge", "Ge", "Ge", "Ge", "Ge", "Ge", "Ge", "Ge", "Ge", "Ge", "Ge", "Ge", "Ge", "Ge", "Ge", "Ge", "Ge", "Ge", "Ge", "Ge", "Ge", "Ge", "Ge", "Ge", "Ge", "Ge", "Ge", "Ge", "Ge", "Ge", "Ge", "Ge", "Ge", "Ge", "Ge", "Ge", "Ge", "Ge", "Ge", "Ge", "Ge", "Ge", "Ge", "Ge", "Ge", "Ge", "Ge", "Ge", "Ge", "Ge", "Ge", "Ge", "Ge", "Ge", "Ge", "Ge", "Ge", "Ge", "Ge", "Ge", "Ge", "Ge", "Ge", "Ge", "Ge", "Ge", "Ge", "Ge", "Ge", "Ge", "Ge", "Ge", "Ge", "Pd", "Pd", "Ge", "Ge", "Ge", "Ge", "Ge", "Ge", "Ge", "Ge", "Pd", "Pd", "Pd", "Pd", "Pd", "Pd", "Pd", "Pd", "Pd", "Pd", "Pd", "Pd", "Pd", "Pd", "Pd", "Pd", "Pd", "Pd", "Ta", "Ta", "Ta", "Ta", "Ta", "Ta", "Pd", "Pd", "Pd", "Pd", "Pd", "Pd", "Pd", "Pd", "Pd", "Pd", "Pd", "Pd", "Pd", "Pd", "Pd", "Pd", "Pd", "Pd", "Ta", "Ta", "Ta", "Ta", "Ta", "Ta", "Pd", "Pd", "Pd", "Pd", "Pd", "Pd", "Pd", "Pd", "Pd", "Pd", "Pd", "Pd"], "cartesian_positions_angstrom": [[5.538, 4.833, -14.713], [1.39, 4.818, -14.705], [5.472, 0.965, -14.567], [1.467, 8.598, -14.56], [1.484, 1.01, -14.586], [7.518, 2.887, -14.596], [5.47, 8.584, -14.55], [7.493, 6.707, -14.549], [3.446, 6.74, -14.502], [7.471, 10.485, -14.482], [3.56, 3.043, -14.497], [3.517, 10.382, -14.43], [1.46, 6.688, -12.625], [1.527, 3.014, -12.712], [7.389, 4.756, -12.602], [1.489, 10.438, -12.556], [3.425, 1.042, -12.647], [3.369, 4.944, -12.6], [5.54, 2.98, -12.625], [7.476, 1.083, -12.547], [5.425, 6.616, -12.666], [7.45, 8.543, -12.553], [3.538, 8.583, -12.06], [5.497, 10.509, -12.417], [7.51, 6.607, -10.918], [-0.341, 10.415, -10.882], [3.311, 10.648, -10.669], [5.225, 7.587, -10.294], [-0.094, 3.025, -10.87], [3.589, 3.171, -10.774], [1.251, 5.003, -10.263], [2.163, 7.448, -10.228], [5.149, 1.15, -10.723], [1.447, 1.076, -10.259], [3.858, 5.521, -9.858], [7.086, 1.26, -9.263], [7.83, 9.979, -8.214], [3.823, 10.063, -8.131], [2.134, 2.534, -8.229], [5.786, 8.571, -8.056], [1.868, 8.571, -8.029], [4.113, 4.054, -7.938], [0.393, 4.328, -8.015], [6.339, 3.044, -7.774], [6.02, 7.095, -6.02], [6.02, 1.419, -6.02], [2.007, 7.095, -6.02], [2.007, 1.419, -6.02], [0.0, 0.0, -6.02], [0.0, 5.676, -6.02], [4.013, 0.0, -6.02], [4.013, 5.676, -6.02], [0.0, 9.932, -4.013], [0.0, 4.257, -4.013], [4.013, 9.932, -4.013], [4.013, 4.257, -4.013], [2.007, 2.838, -4.013], [2.007, 8.514, -4.013], [6.02, 2.838, -4.013], [6.02, 8.514, -4.013], [2.007, 1.419, -2.007], [2.007, 7.095, -2.007], [6.02, 1.419, -2.007], [6.02, 7.095, -2.007], [4.013, 5.676, -2.007], [4.013, 0.0, -2.007], [0.0, 5.676, -2.007], [0.0, 0.0, -2.007], [4.013, 4.257, 0.0], [4.013, 9.932, 0.0], [0.0, 4.257, 0.0], [0.0, 9.932, 0.0], [6.02, 8.514, 0.0], [6.02, 2.838, 0.0], [2.007, 8.514, 0.0], [2.007, 2.838, 0.0], [6.02, 7.095, 2.007], [6.02, 1.419, 2.007], [2.007, 7.095, 2.007], [2.007, 1.419, 2.007], [0.0, 0.0, 2.007], [0.0, 5.676, 2.007], [4.013, 0.0, 2.007], [4.013, 5.676, 2.007], [0.0, 9.932, 4.013], [0.0, 4.257, 4.013], [4.013, 9.932, 4.013], [4.013, 4.257, 4.013], [2.007, 2.838, 4.013], [2.007, 8.514, 4.013], [6.02, 2.838, 4.013], [6.02, 8.514, 4.013], [2.007, 1.419, 6.02], [2.007, 7.095, 6.02], [6.02, 1.419, 6.02], [6.02, 7.095, 6.02], [4.013, 5.676, 6.02], [4.013, 0.0, 6.02], [0.0, 5.676, 6.02], [0.0, 0.0, 6.02], [8.032, 4.259, 8.034], [4.012, 4.258, 8.032], [6.017, 2.842, 8.026], [8.02, 9.934, 8.038], [4.008, 9.938, 8.045], [6.021, 8.514, 8.034], [2.0, 2.824, 8.041], [2.007, 8.506, 8.046], [0.039, 5.699, 10.031], [3.973, 0.038, 10.042], [5.983, 1.433, 10.036], [1.921, 1.379, 10.039], [4.082, 5.669, 10.044], [2.07, 7.065, 10.052], [6.064, 7.112, 10.056], [7.946, 11.317, 10.073], [2.103, 2.811, 12.012], [4.16, 9.97, 12.022], [7.897, 4.302, 12.035], [1.894, 8.497, 12.024], [4.025, 4.3, 12.069], [5.994, 2.784, 12.076], [6.043, 8.433, 12.128], [7.991, 9.98, 12.139], [3.03, 9.222, 14.092], [1.011, 3.542, 14.153], [2.775, 1.557, 14.13], [7.184, 5.435, 14.206], [3.135, 5.243, 14.232], [6.88, 1.9, 14.265], [0.939, 11.008, 14.3], [4.893, 11.09, 14.355], [5.104, 7.499, 14.364], [1.185, 7.314, 14.334], [5.059, 5.457, 15.926], [7.02, 11.132, 15.994], [5.008, 1.684, 16.046], [7.061, 7.359, 16.089], [0.998, 9.225, 16.097], [1.013, 1.648, 16.154], [3.044, 7.318, 16.17], [3.023, 3.542, 16.149], [1.023, 5.451, 16.171], [7.04, 3.577, 16.162], [5.063, 9.249, 16.144], [3.022, 11.121, 16.226], [5.034, 3.583, 18.018], [5.058, 7.306, 18.047], [0.973, 11.113, 18.064], [1.014, 3.548, 18.08], [5.061, 11.151, 18.062], [1.019, 7.354, 18.074], [7.044, 9.244, 18.099], [7.01, 1.652, 18.114], [3.019, 9.223, 18.132], [3.052, 5.431, 18.135], [7.049, 5.47, 18.143], [3.01, 1.673, 18.157], [7.038, 3.55, 20.079], [7.032, 11.124, 20.086], [7.04, 7.351, 20.083], [3.029, 3.554, 20.099], [3.03, 11.126, 20.073], [3.035, 7.34, 20.082], [1.022, 5.452, 20.117], [1.014, 1.655, 20.124], [1.021, 9.238, 20.12], [5.038, 5.443, 20.123], [5.03, 1.675, 20.115], [5.032, 9.234, 20.103], [7.04, 5.45, 22.106], [7.026, 1.645, 22.116], [7.035, 9.244, 22.111], [3.021, 5.45, 22.105], [3.034, 1.643, 22.117], [3.025, 9.25, 22.105], [5.03, 7.348, 22.105], [5.039, 3.552, 22.121], [5.03, 11.126, 22.124], [1.018, 7.358, 22.102], [1.014, 3.542, 22.101], [1.017, 11.119, 22.122], [5.028, 5.469, 24.086], [5.032, 1.649, 24.17], [5.032, 9.234, 24.111], [1.018, 5.447, 24.072], [1.025, 1.636, 24.104], [1.017, 9.248, 24.125], [7.039, 7.362, 24.125], [7.042, 3.529, 24.115], [7.031, 11.116, 24.168], [3.02, 7.362, 24.115], [3.044, 3.541, 24.116], [3.036, 11.115, 24.177]]}, "structure_relaxed_in_r2scan": {"lattice_angstrom": [[8.027, 0.0, 0.0], [0.0, 11.351, 0.0], [1.555, 0.623, 40.689]], "species": ["Ta", "Ta", "Ta", "Ta", "Ta", "Pd", "Ta", "Pd", "Pd", "Pd", "Pd", "Pd", "Pd", "Pd", "Pd", "Pd", "Pd", "Ge", "Ge", "Pd", "Pd", "Pd", "Pd", "Pd", "Ge", "Ge", "Ge", "Ge", "Ge", "Pd", "Pd", "Ge", "Ge", "Pd", "Ge", "Ge", "Ge", "Ge", "Ge", "Ge", "Ge", "Ge", "Ge", "Ge", "Ge", "Ge", "Ge", "Ge", "Ge", "Ge", "Ge", "Ge", "Ge", "Ge", "Ge", "Ge", "Ge", "Ge", "Ge", "Ge", "Ge", "Ge", "Ge", "Ge", "Ge", "Ge", "Ge", "Ge", "Ge", "Ge", "Ge", "Ge", "Ge", "Ge", "Ge", "Ge", "Ge", "Ge", "Ge", "Ge", "Ge", "Ge", "Ge", "Ge", "Ge", "Ge", "Ge", "Ge", "Ge", "Ge", "Ge", "Ge", "Ge", "Ge", "Ge", "Ge", "Ge", "Ge", "Ge", "Ge", "Ge", "Ge", "Ge", "Ge", "Ge", "Ge", "Ge", "Ge", "Ge", "Ge", "Ge", "Ge", "Ge", "Ge", "Ge", "Ge", "Ge", "Ge", "Ge", "Ge", "Ge", "Ge", "Ge", "Ge", "Pd", "Pd", "Ge", "Ge", "Ge", "Ge", "Ge", "Ge", "Ge", "Ge", "Pd", "Pd", "Pd", "Pd", "Pd", "Pd", "Pd", "Pd", "Pd", "Pd", "Pd", "Pd", "Pd", "Pd", "Pd", "Pd", "Pd", "Pd", "Ta", "Ta", "Ta", "Ta", "Ta", "Ta", "Pd", "Pd", "Pd", "Pd", "Pd", "Pd", "Pd", "Pd", "Pd", "Pd", "Pd", "Pd", "Pd", "Pd", "Pd", "Pd", "Pd", "Pd", "Ta", "Ta", "Ta", "Ta", "Ta", "Ta", "Pd", "Pd", "Pd", "Pd", "Pd", "Pd", "Pd", "Pd", "Pd", "Pd", "Pd", "Pd"], "cartesian_positions_angstrom": [[5.537, 4.875, -14.708], [1.406, 4.827, -14.695], [5.459, 0.96, -14.564], [1.448, 8.629, -14.571], [1.491, 1.022, -14.569], [7.492, 2.876, -14.571], [5.501, 8.625, -14.563], [7.493, 6.754, -14.554], [3.45, 6.824, -14.477], [7.48, 10.511, -14.479], [3.587, 3.026, -14.44], [3.499, 10.359, -14.399], [1.438, 6.694, -12.641], [1.502, 3.019, -12.716], [7.41, 4.803, -12.616], [1.46, 10.493, -12.52], [3.411, 1.021, -12.62], [3.363, 4.985, -12.63], [5.572, 3.023, -12.591], [7.461, 1.086, -12.503], [5.465, 6.704, -12.672], [7.483, 8.584, -12.54], [3.497, 8.623, -12.082], [5.495, 10.5, -12.443], [7.49, 6.649, -10.881], [-0.399, 10.435, -10.829], [3.325, 10.689, -10.636], [5.121, 7.491, -10.277], [-0.091, 3.075, -10.85], [3.58, 3.195, -10.859], [1.264, 5.036, -10.298], [2.132, 7.466, -10.259], [5.16, 1.172, -10.698], [1.464, 1.119, -10.197], [3.799, 5.451, -9.829], [7.136, 1.277, -9.268], [7.822, 9.946, -8.188], [3.797, 10.043, -8.116], [2.128, 2.525, -8.18], [5.762, 8.557, -8.08], [1.847, 8.55, -8.051], [4.111, 4.031, -7.895], [0.44, 4.341, -8.036], [6.364, 3.067, -7.768], [6.02, 7.095, -6.02], [6.02, 1.419, -6.02], [2.007, 7.095, -6.02], [2.007, 1.419, -6.02], [0.0, 0.0, -6.02], [0.0, 5.676, -6.02], [4.013, 0.0, -6.02], [4.013, 5.676, -6.02], [0.0, 9.932, -4.013], [0.0, 4.257, -4.013], [4.013, 9.932, -4.013], [4.013, 4.257, -4.013], [2.007, 2.838, -4.013], [2.007, 8.514, -4.013], [6.02, 2.838, -4.013], [6.02, 8.514, -4.013], [2.007, 1.419, -2.007], [2.007, 7.095, -2.007], [6.02, 1.419, -2.007], [6.02, 7.095, -2.007], [4.013, 5.676, -2.007], [4.013, 0.0, -2.007], [0.0, 5.676, -2.007], [0.0, 0.0, -2.007], [4.013, 4.257, 0.0], [4.013, 9.932, 0.0], [0.0, 4.257, 0.0], [0.0, 9.932, 0.0], [6.02, 8.514, 0.0], [6.02, 2.838, 0.0], [2.007, 8.514, 0.0], [2.007, 2.838, 0.0], [6.02, 7.095, 2.007], [6.02, 1.419, 2.007], [2.007, 7.095, 2.007], [2.007, 1.419, 2.007], [0.0, 0.0, 2.007], [0.0, 5.676, 2.007], [4.013, 0.0, 2.007], [4.013, 5.676, 2.007], [0.0, 9.932, 4.013], [0.0, 4.257, 4.013], [4.013, 9.932, 4.013], [4.013, 4.257, 4.013], [2.007, 2.838, 4.013], [2.007, 8.514, 4.013], [6.02, 2.838, 4.013], [6.02, 8.514, 4.013], [2.007, 1.419, 6.02], [2.007, 7.095, 6.02], [6.02, 1.419, 6.02], [6.02, 7.095, 6.02], [4.013, 5.676, 6.02], [4.013, 0.0, 6.02], [0.0, 5.676, 6.02], [0.0, 0.0, 6.02], [8.031, 4.252, 8.028], [4.017, 4.256, 8.03], [6.018, 2.843, 8.023], [8.018, 9.927, 8.029], [4.012, 9.932, 8.035], [6.021, 8.516, 8.031], [2.003, 2.833, 8.035], [2.011, 8.519, 8.031], [0.058, 5.704, 10.011], [3.97, 0.034, 10.028], [5.976, 1.44, 10.034], [1.913, 1.374, 10.021], [4.094, 5.671, 10.04], [2.084, 7.069, 10.025], [6.078, 7.111, 10.051], [7.937, 11.321, 10.052], [2.152, 2.741, 12.034], [4.153, 9.954, 12.008], [7.865, 4.375, 12.055], [1.926, 8.52, 11.986], [4.023, 4.295, 12.066], [6.008, 2.799, 12.078], [6.059, 8.425, 12.141], [7.999, 9.983, 12.122], [3.027, 9.213, 14.069], [1.031, 3.555, 14.07], [2.784, 1.484, 14.12], [7.168, 5.501, 14.189], [3.13, 5.261, 14.23], [6.875, 1.899, 14.276], [0.93, 10.998, 14.289], [4.921, 11.105, 14.345], [5.093, 7.47, 14.357], [1.172, 7.299, 14.304], [5.047, 5.47, 15.957], [7.017, 11.134, 16.029], [5.011, 1.67, 16.06], [7.052, 7.349, 16.125], [0.986, 9.214, 16.042], [1.003, 1.654, 16.118], [3.037, 7.35, 16.205], [3.022, 3.54, 16.122], [1.026, 5.458, 16.159], [7.045, 3.594, 16.126], [5.06, 9.246, 16.1], [3.023, 11.106, 16.247], [5.033, 3.589, 18.005], [5.05, 7.314, 18.056], [0.968, 11.108, 18.05], [1.014, 3.546, 18.06], [5.069, 11.137, 18.062], [1.012, 7.363, 18.07], [7.037, 9.243, 18.09], [7.025, 1.677, 18.112], [3.024, 9.226, 18.142], [3.033, 5.42, 18.128], [7.04, 5.457, 18.153], [3.017, 1.677, 18.146], [7.034, 3.552, 20.082], [7.031, 11.135, 20.078], [7.038, 7.346, 20.086], [3.024, 3.557, 20.098], [3.028, 11.135, 20.074], [3.028, 7.33, 20.087], [1.018, 5.447, 20.108], [1.012, 1.662, 20.105], [1.021, 9.24, 20.107], [5.033, 5.439, 20.118], [5.029, 1.678, 20.101], [5.027, 9.235, 20.096], [7.037, 5.449, 22.116], [7.024, 1.652, 22.119], [7.036, 9.252, 22.103], [3.022, 5.444, 22.12], [3.035, 1.653, 22.119], [3.026, 9.25, 22.106], [5.033, 7.355, 22.099], [5.036, 3.55, 22.124], [5.029, 11.13, 22.114], [1.02, 7.359, 22.092], [1.013, 3.537, 22.106], [1.019, 11.125, 22.101], [5.029, 5.469, 24.118], [5.031, 1.654, 24.181], [5.031, 9.238, 24.114], [1.02, 5.444, 24.099], [1.014, 1.636, 24.101], [1.016, 9.26, 24.119], [7.037, 7.371, 24.128], [7.033, 3.531, 24.128], [7.026, 11.122, 24.166], [3.017, 7.364, 24.12], [3.042, 3.532, 24.131], [3.036, 11.123, 24.168]]}}], "notes_on_the_results": {"notes": ["in all of its cells the two crystals have mixed, so the interface isn't abrupt: the barrier there is that of the mixed layer found, and not of the contact's own crystal and face, and the interface energy includes the heat of that reaction, as far as this thin cell and short search let it go", "the search could add or remove atoms at the chemical potentials given, as if from a reservoir, and the interface energy includes what that gained; had the two crystals been their only source, with pure elements left over, the same cells would give 1.02 J/m², or less if those elements reacted in turn"]}, "run_times": ["structure search with the learned potential PET-MAD, 4 runs (90 to 194 atoms): 486 to 980 s each on 16 vCPUs (AMD EPYC, Intel Xeon).", "r²SCAN relaxation in our DFT code, 2 runs (90 to 179 atoms): 168 to 406 s each on 16 vCPUs (Intel Xeon).", "r²SCAN single point in our DFT code (90 atoms): 717 s on 16 vCPUs (Intel Xeon).", "r²SCAN relaxation in our DFT code, 2 runs (191 to 194 atoms): 261 to 307 s each on 60 vCPUs (AMD EPYC, Intel Xeon).", "r²SCAN single point in our DFT code, 3 runs (179 to 194 atoms): 223 to 416 s each on 60 vCPUs (AMD EPYC, Intel Xeon)."]}